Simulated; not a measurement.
{"conductor": "CoSi2 (fluorite)", "grain_boundary": "asymmetric 61.9° boundary (1 -5 5)/(-7 -1 1) (Σ17)", "guest": "O", "series": ["One O atom in each repeat of the asymmetric 61.9° boundary (1 -5 5)/(-7 -1 1) (Σ17) of CoSi2 (fluorite)"], "method_of_the_energies": "Plane-wave PAW DFT in our DFT code, at 0 K, without vibrations or spin–orbit coupling. The periodic cell has 236 atoms, and two boundaries about 15 Å apart, which an inversion makes alike. r²SCAN relaxed its atoms (to 0.015 eV/Å, on a coarser mesh, and without the program's test for saddles) and its third vector. The energies are single points on a mesh of 20 k-points in the whole zone, in a single layer along the normal, with a Gaussian smearing of 0.15 eV extrapolated to none, and with the search for lower electronic states on. Those in PBEsol and RPBE are on r²SCAN's structures, scaled evenly to each method's own bulk volume. The plane waves fade out smoothly around 540 eV in r²SCAN, 510 eV in PBEsol and 510 eV in RPBE. The segregation energy is the cost of moving the guest to the boundary from the perfect crystal, so a negative one favours the boundary. In the perfect crystal the guest is taken as an added atom, and has the lowest of 3 forms that r²SCAN relaxed, in holes that a learned potential proposed, or from starts based on forms that our separate searches had found in other cells. That cell is fixed, and has 144 sites and 80 k-points. Any of the host's formula units that are gained or lost count at the bulk's energy. The clean boundary has the same cutoffs and k-points.", "method_of_the_resistance": "Landauer transmission at zero bias between two semi-infinite perfect crystals, from plane-wave PAW DFT in our DFT code, in r²SCAN, PBEsol and LAK (the meta-GGA of Lebeda, Aschebrock and Kümmel), all on one structure. The junction's potential comes from a slab of 358 atoms, with about 15 Å or more of each crystal, k-points that span 38 Å or more, a Gaussian smearing of 0.1 eV and no search for lower electronic states. Each crystal's potential comes from a bulk run of its own. The plane waves fade out smoothly around 540 eV in r²SCAN, 510 eV in PBEsol and 570 eV in LAK. The conductance per area, G, is averaged over the electrons' energies at 300 K, with the atoms at rest, and is summed over 58 inequivalent k-points in r²SCAN, on a fixed mesh of 14×8. With G₁ and G₂ the perfect crystals' ballistic conductances, the specific resistance is 1/G − (1/G₁ + 1/G₂)/2, a formula that takes the arriving electrons' directions to be randomised. 1 fΩ m² is 10⁻¹⁵ Ω m². The junction is one boundary of the periodic cell, cut midway to the next on each side, and not relaxed again. The program's second, refined self-consistent run was left out.", "structure_found_by": "The clean boundary is the lowest that r²SCAN relaxed after a search on learned potentials. The learned potential PET-MAD relaxed one O atom in each of 222 of the boundary's holes, which gave 77 unlike sites that lie within 4 Å of its plane and beside a disturbed atom. This series takes that potential's three lowest, and others spread evenly over its ranks. This one was number 1 from the lowest, and r²SCAN relaxed it, with no annealing. The guests repeat with the cell.", "tests": "For three lone O and C atoms at such boundaries in Ru and Cu, finer meshes at the boundary changed the segregation energy by at most 0.025 eV (2.5%). A finer sum over k-points, with 15 Å of each crystal in place of 11, changed the added resistance by at most 3% of itself. Thicker grains weren't tested with a guest. Without one, grains about 1.7 times as thick changed the resistance by 7% in MoSi2, by 4% in Cu and by under 2% in seven other conductors. On 15 ordered grain boundaries in 11 conductors, 25 Å of each crystal in the slab changed the resistance by at most 0.5%. As a second code, SIESTA with TBtrans repeated 21 of our smaller general boundaries and faults in PBEsol, on the same structures and by the same formula. Of those, 9 had guests, and all were drawn at random. Our DFT code's whole resistance differed from SIESTA's by a median 0.9%, and by at most 19%.", "lab_check": "We found no usable measurement of what a known amount of an impurity adds to a boundary's resistance. On elemental metals' clean boundaries this method missed its lab check, as in earlier studies, since real polycrystals resisted up to several times as much. These energies haven't been compared with measurements.", "geometry": {"chosen": "At random, from the boundaries with unlike planes on the two sides that fit a small periodic cell, are turned by over 15° and lie over 10° from a symmetric one, leaving out those near Σ3 to Σ11. It stands for a general boundary, but isn't a draw from a real film's.", "lower grain": {"plane": "(1 -5 5)", "along_x": "[0 -1 -1]"}, "upper grain": {"plane": "(-7 -1 1)", "along_x": "[0 -1 -1]"}, "disorientation_deg": 61.9, "that_smallest_equivalent_rotation's_axis_from_the_boundary's_normal_deg": 37, "sigma": 17, "largest_strain_of_either_grain_in_the_plane_percent": 0.0, "r²SCAN_lattice_constants_A": [5.316, 5.316, 5.316]}, "doubts": ["Some of these results are doubtful; see the notes after them."], "guests_per_nm2": 0.99, "segregation_energy_eV": {"r²SCAN": -1.43, "PBEsol": -1.38, "RPBE": -1.39}, "resistance": {"r²SCAN": {"specific_resistance_fOhm_m2": 3.06, "conductance_per_fOhm_m2": 0.2317, "perfect_crystal's_ballistic_conductance_per_fOhm_m2": {"lower grain": 0.8, "upper grain": 0.792}, "percent_of_channels_reflected": {"lower grain": 71.1, "upper grain": 70.7}, "percent_that_must_reflect_for_want_of_a_channel_at_the_same_wavevector_of_this_cell": {"lower grain": 6.0, "upper grain": 5.0}, "change_in_the_resistance_on_every_other_k_point_percent": 1.9}, "PBEsol": {"specific_resistance_fOhm_m2": 2.92, "conductance_per_fOhm_m2": 0.24, "perfect_crystal's_ballistic_conductance_per_fOhm_m2": {"lower grain": 0.806, "upper grain": 0.801}, "percent_of_channels_reflected": {"lower grain": 70.2, "upper grain": 70.0}, "percent_that_must_reflect_for_want_of_a_channel_at_the_same_wavevector_of_this_cell": {"lower grain": 6.0, "upper grain": 5.0}, "change_in_the_resistance_on_every_other_k_point_percent": 2.3}, "LAK": {"specific_resistance_fOhm_m2": 3.19, "conductance_per_fOhm_m2": 0.2242, "perfect_crystal's_ballistic_conductance_per_fOhm_m2": {"lower grain": 0.796, "upper grain": 0.784}, "percent_of_channels_reflected": {"lower grain": 71.8, "upper grain": 71.4}, "percent_that_must_reflect_for_want_of_a_channel_at_the_same_wavevector_of_this_cell": {"lower grain": 6.0, "upper grain": 5.0}, "change_in_the_resistance_on_every_other_k_point_percent": 1.2}}, "its_range_across_methods_as_percent_of_their_mean": 8.8, "resistivity_that_one_such_boundary_across_a_line_every_10_nm_would_add_uOhm_cm": {"r²SCAN": 30.6, "PBEsol": 29.2, "LAK": 31.9}, "the_clean_boundary": {"r²SCAN_energy_J_m2": 1.13, "specific_resistance_fOhm_m2": {"r²SCAN": 2.97, "PBEsol": 2.86, "LAK": 3.09}}, "added_resistance": {"fOhm_m2": {"r²SCAN": 0.09, "PBEsol": 0.06, "LAK": 0.1}, "as_percent_of_the_clean": {"r²SCAN": 3.1, "PBEsol": 2.3, "LAK": 3.4}, "agreement": "Every method has the resistance rise.", "fOhm_m2_on_every_other_k_point": {"r²SCAN": 0.1, "PBEsol": 0.08, "LAK": 0.11}}, "the_boundary": {"about": "In r²SCAN, against the perfect crystal with as many atoms. An atom is disturbed if its dozen or so nearest neighbours lie, as a root mean square, over 0.23 Å from their places on either side, where one of the wrong element counts as missing. Those counts, the distances and the holes are of the host's atoms alone. A guest's neighbours reach to 1.25 times its shortest bond to another element, allowing for the atoms' sizes.", "guests": [{"height_over_the_boundary's_plane_A": 0.7, "neighbours_A": [["Si", 1.73], ["Si", 1.74], ["Si", 1.78]], "Voronoi_volume_A3": 12.4}], "the_guest_in_the_bulk": {"sort": "an added atom, 1.0 Å from a site of Co, which leaves 1 Co over 1 Å from any site", "neighbours_A": [["Si", 1.73], ["Si", 1.73]], "Voronoi_volume_A3": 12.9}, "farthest_that_a_host_atom_moved_A": 0.3, "with_the_guests": {"repeat's_area_A2": 100.9, "excess_volume_A3_per_A2": 0.21, "disturbed_atoms_per_nm2": 67.4, "thickness_of_their_layer_A": 9.1, "change_in_pairs_within_2.48_A_per_nm2": {"Si–Si": 10.9, "Si–Co": -15.9, "Co–Co": 0.0}, "shortest_distances_A": {"Si–Si": {"here": 2.28, "in_the_bulk": 2.66}, "Si–Co": {"here": 2.17, "in_the_bulk": 2.3}, "Co–Co": {"here": 2.55, "in_the_bulk": 3.76}}, "roomiest_hole's_distance_to_its_atoms_A": {"here": 2.33, "in_the_bulk": 2.3}}, "clean": {"repeat's_area_A2": 100.9, "excess_volume_A3_per_A2": 0.18, "disturbed_atoms_per_nm2": 66.4, "thickness_of_their_layer_A": 9.1, "change_in_pairs_within_2.48_A_per_nm2": {"Si–Si": 5.9, "Si–Co": -12.9, "Co–Co": 0.0}, "shortest_distances_A": {"Si–Si": {"here": 2.29, "in_the_bulk": 2.66}, "Si–Co": {"here": 2.17, "in_the_bulk": 2.3}, "Co–Co": {"here": 2.54, "in_the_bulk": 3.76}}, "roomiest_hole's_distance_to_its_atoms_A": {"here": 2.3, "in_the_bulk": 2.3}}}, "structure": {"repeat_in_the_plane_A": [[7.5173, 0.0, 0.0], [1.8793, 13.4211, 0.0]], "lower_crystal": {"fills_the_heights_below_A": 0.0, "vectors_A": [[-3.7586, 0.0, 0.0], [-1.8793, -13.4211, 0.0], [0.0, 5.2632, 0.7443]], "atoms_A": [["Co", 3.759, 10.79, -0.372], ["Si", 1.879, 12.105, -0.186], ["Si", -1.879, 14.737, 0.186]]}, "atoms_between_A": [["Si", 7.52, 1.31, 0.232], ["Si", 3.758, 1.31, 0.234], ["Co", 5.639, 2.666, 0.429], ["Co", 1.88, 2.668, 0.441], ["Si", 7.515, 4.002, 0.728], ["Si", 3.759, 3.999, 0.73], ["Si", 3.766, 6.581, 0.984], ["Si", 7.519, 6.586, 0.989], ["Co", 1.886, 7.896, 0.993], ["Co", 5.641, 7.908, 0.995], ["Si", 7.526, 9.21, 1.216], ["Si", 3.761, 9.213, 1.224], ["Si", 7.521, 11.751, 1.663], ["Si", 3.761, 11.751, 1.668], ["Co", 1.882, 13.058, 1.881], ["Co", 5.635, 13.059, 1.882], ["Si", 5.638, 0.991, 2.011], ["Si", 1.878, 0.996, 2.027], ["Si", 5.639, 3.729, 2.466], ["Si", 1.881, 3.737, 2.474], ["Si", 5.641, 6.51, 2.821], ["Si", 1.886, 6.495, 2.823], ["Co", 3.767, 5.161, 2.865], ["Co", 7.516, 5.164, 2.867], ["Si", 5.646, 9.049, 2.873], ["Si", 1.897, 9.027, 2.876], ["Co", 7.542, 10.137, 3.447], ["Co", 3.76, 10.146, 3.478], ["Si", 5.655, 11.535, 3.561], ["Si", 1.891, 11.554, 3.578], ["Si", 7.509, 0.705, 3.901], ["Si", 3.754, 0.686, 3.915], ["Co", 5.63, 2.003, 4.06], ["Co", 1.868, 2.016, 4.082], ["Si", 7.511, 3.287, 4.188], ["Si", 3.751, 3.283, 4.193], ["Si", 7.527, 6.738, 4.538], ["Si", 3.772, 6.728, 4.54], ["Co", 5.65, 8.022, 4.801], ["Co", 1.898, 7.996, 4.807], ["Si", 7.572, 11.315, 5.362], ["Si", 3.771, 11.335, 5.397], ["Si", 1.911, 0.435, 5.656], ["Si", 5.613, 0.499, 5.704], ["Co", 5.695, 12.484, 5.723], ["Co", 7.499, 4.902, 5.735], ["Co", 3.784, 4.893, 5.742], ["Si", 5.637, 3.565, 5.781], ["Si", 1.867, 3.62, 5.813], ["Co", 1.897, 12.616, 5.832], ["Si", 3.767, 8.944, 6.049], ["Si", 7.552, 8.937, 6.051], ["Si", 5.643, 6.162, 6.189], ["Si", 1.886, 6.139, 6.212], ["Si", 5.669, 10.58, 6.915], ["Si", 1.898, 10.569, 6.918], ["O", 2.449, 1.128, 7.163], ["Co", 5.659, 8.408, 7.323], ["Co", 1.906, 8.371, 7.368], ["Si", 7.23, 0.641, 7.632], ["Si", 4.029, 0.626, 7.66], ["Si", 5.62, 2.517, 7.804], ["Si", 1.931, 2.64, 7.943], ["Si", 7.529, 4.573, 7.973], ["Si", 3.753, 4.549, 7.99], ["Co", 1.884, 12.079, 8.488], ["Co", 5.741, 12.059, 8.514], ["Si", 5.672, 6.46, 8.588], ["Si", 1.914, 6.33, 8.618], ["Si", 7.553, 8.163, 8.818], ["Si", 3.784, 8.167, 8.819], ["Co", 7.509, 2.433, 9.03], ["Co", 3.859, 2.509, 9.181], ["Si", 5.681, 9.903, 9.297], ["Si", 1.915, 9.92, 9.303], ["Co", 5.697, 4.248, 9.492], ["Si", 3.805, 11.812, 9.686], ["Si", 7.578, 11.799, 9.761], ["Co", 7.527, 6.029, 9.804], ["Co", 3.828, 6.029, 9.808], ["Si", 0.036, 0.268, 10.118], ["Si", 3.808, 0.29, 10.128], ["Si", 1.911, 2.094, 10.436], ["Si", 5.697, 2.019, 10.507], ["Co", 3.794, 9.658, 10.562], ["Co", 7.562, 9.639, 10.574], ["Si", 7.63, 3.938, 10.835], ["Si", 3.722, 3.976, 10.89], ["Si", 1.911, 5.782, 11.177], ["Si", 5.679, 5.863, 11.243], ["Co", 1.919, 0.005, 11.36], ["Co", 7.56, 13.39, 11.421], ["Si", 3.798, 7.598, 11.553], ["Si", 7.558, 7.588, 11.56], ["Si", 5.672, 9.446, 11.91], ["Si", 1.924, 9.438, 11.914], ["Co", 5.685, 3.706, 12.048], ["Co", 1.903, 3.659, 12.131], ["Si", 3.803, 11.28, 12.248], ["Si", 7.564, 11.248, 12.276], ["Si", 5.663, 13.129, 12.686], ["Si", 1.934, 13.123, 12.692], ["Co", 1.921, 7.334, 12.847], ["Co", 5.675, 7.371, 12.886], ["Si", 5.682, 1.585, 13.056], ["Si", 1.926, 1.559, 13.063], ["Si", 3.809, 3.403, 13.417], ["Si", 7.538, 3.4, 13.421], ["Co", 5.674, 11.021, 13.578], ["Co", 1.932, 11.013, 13.579], ["Si", 5.678, 5.25, 13.791], ["Si", 1.92, 5.238, 13.801], ["Si", 7.563, 7.09, 14.176], ["Si", 3.792, 7.093, 14.179], ["Co", 7.552, 1.3, 14.351], ["Co", 3.814, 1.301, 14.353], ["Si", 1.924, 8.917, 14.536], ["Si", 5.679, 8.937, 14.56]], "upper_crystal": {"fills_the_heights_above_A": 14.723, "vectors_A": [[-3.7586, 0.0, 0.0], [1.8794, -13.4211, 0.0], [0.0, 3.6842, 0.7443]], "atoms_A": [["Co", 5.681, 9.975, 18.817], ["Si", 3.801, 10.238, 17.514], ["Si", 0.043, 10.765, 14.909]]}}, "notes_on_the_results": {"doubts": ["Atoms in the middle between the two boundaries lie up to 0.2 Å from the crystal's sites, so the junction is strained where it meets the perfect crystals, and a longer cell may give other values.", "In r²SCAN, PBEsol and LAK: a crystal's potential in the slab strays from its bulk's by over 0.15 eV somewhere, so the slab may be too short."]}, "run_times": ["relaxations of the guest in the boundary's holes, on the learned potential PET-MAD (236 atoms): 1,407 s on 32 vCPUs (Intel Xeon).", "r²SCAN relaxation of the boundary with its guest, in our DFT code (236 atoms): 207 s on 16 vCPUs (AMD EPYC).", "r²SCAN single points of the grains' perfect crystals, in our DFT code (3 atoms): 8 s on one H200.", "r²SCAN relaxation of the clean boundary, in our DFT code (234 atoms): 9 s on one H200.", "relaxations of the guest in the perfect crystal's holes, on the learned potential PET-MAD (145 atoms): 245 s on 32 vCPUs (AMD EPYC).", "r²SCAN relaxation of the guest in the perfect crystal, in our DFT code, 2 runs (145 atoms): 10 to 15 s each on one H200.", "r²SCAN relaxation of the guest in the perfect crystal, in our DFT code (145 atoms): 12 s on one H100.", "r²SCAN single point of the perfect supercell, in our DFT code, 2 runs (144 atoms): 8 to 59 s each on one H200.", "r²SCAN single point of the guest in the perfect crystal, in our DFT code (145 atoms): 60 s on one H200.", "r²SCAN single point of the guest in the perfect crystal, in our DFT code, 2 runs (145 atoms): 66 to 74 s each on one H100.", "PBEsol relaxation of the bulk, in our DFT code (3 atoms): 7 s on 16 vCPUs (AMD EPYC).", "PBEsol single point of the guest in the perfect crystal, in our DFT code (145 atoms): 47 s on one H100.", "PBEsol single point of the perfect supercell, in our DFT code (144 atoms): 26 s on one H200.", "RPBE relaxation of the bulk, in our DFT code (3 atoms): 10 s on 16 vCPUs (AMD EPYC).", "RPBE single point of the guest in the perfect crystal, in our DFT code (145 atoms): 46 s on one H100.", "RPBE single point of the perfect supercell, in our DFT code (144 atoms): 36 s on one H200.", "r²SCAN single point of the bicrystal with its guests, in our DFT code (236 atoms): 662 s on 32 vCPUs (AMD EPYC).", "r²SCAN single points of the grains' perfect crystals, in our DFT code (3 atoms): 17 s on one H100.", "PBEsol single point of the bicrystal with its guests, in our DFT code (236 atoms): 1,325 s on 32 vCPUs (AMD EPYC 9755).", "PBEsol single points of the grains' perfect crystals, in our DFT code (3 atoms): 12 s on one H100.", "RPBE single point of the bicrystal with its guests, in our DFT code (236 atoms): 677 s on 32 vCPUs (AMD EPYC 9755).", "RPBE single points of the grains' perfect crystals, in our DFT code (3 atoms): 12 s on one H100.", "r²SCAN single point of the bicrystal, in our DFT code (234 atoms): 55 s on one H100.", "PBEsol single point of the bicrystal, in our DFT code (234 atoms): 28 s on one H100.", "RPBE single point of the bicrystal, in our DFT code (234 atoms): 45 s on one H100.", "r²SCAN transmission in our DFT code, 2 runs (357 to 358 atoms): 184 to 190 s each on one H100.", "PBEsol transmission in our DFT code, 2 runs (357 to 358 atoms): 174 to 176 s each on one H100.", "LAK transmission in our DFT code, 2 runs (357 to 358 atoms): 190 to 200 s each on one H100.", "r²SCAN relaxation of the boundary with its guests taken out again, in our DFT code (234 atoms): 522 s on 16 vCPUs (Intel Xeon)."]}